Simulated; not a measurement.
{"formula": "Tl3Ce3SnS8", "space_group": "R-3m", "property": "a calculation that gave no result", "of": {"calculation": "magnetocrystalline anisotropy", "settings": {"functional": "r2SCAN", "self-consistent": false}}, "method": {"name": "magnetocrystalline anisotropy, for the crystal as relaxed in r²SCAN+rVV10", "program": "dft"}, "notes": ["The remaining notes are on the crystal's structure and ground state.", "r²SCAN leaves the 4f electron of trivalent Ce at the Fermi level, which can make an insulator a metal. A partly filled 4f shell has several states in r²SCAN, and a calculation can end in one that is up to 0.1 eV per atom above the lowest.", "r²SCAN+rVV10 can give a metal moments that are too large, or that the real one lacks, and can choose the wrong order."], "caution": "The crystal's structure or ground state is in some doubt; see the notes after the results.", "structure": {"cell": {"a": 8.179, "c": 22.39}, "sites": [["Tl", "9d", 0.5, 0, 0.5], ["Ce", "9e", 0.5, 0, 0], ["Sn", "3a", 0, 0, 0], ["S", "6c", 0, 0, 0.2647], ["S", "18h", 0.1771, 0.8229, 0.6016]], "relaxed_in": "r²SCAN+rVV10", "starting_structure": "a calculated one from the Alexandria database"}, "ground_state": {"method": "r²SCAN+rVV10", "program": "dft", "energy_above_hull_meV_per_atom": 65, "magnetic_order": "ferrimagnetic", "kind_of_order_is_decided_in_this_method": false}, "notes_on_the_results": {"notes": ["The anisotropy is not settled, since the spins' response to spin–orbit coupling could not be solved.", "The remaining notes are on the crystal's structure and ground state.", "The magnetic order is undecided, since the lowest states are too close to rank with confidence.", "The magnetic order is in doubt, since the runs that ranked the orders may have filled the orbitals differently."]}, "run_times": {"this_calculation": ["r²SCAN single point with force-theorem magnetic anisotropy, stopped by an error (15 atoms, 100 k-points, spin-polarised): 3.0 min on 16 vCPUs (Intel Xeon)."]}}